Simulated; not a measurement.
{"formula": "CaGeBr4", "space_group": "C2/m", "property": "effective masses", "method": {"name": "r²SCAN+rVV10 without spin–orbit coupling or phonons, as the bare bands' conductivity masses, averaged over each edge's carriers at 300 K", "program": "The DFT code and BoltzTraP2 26.3.1", "known_error": "In our tests against HSE06 with spin–orbit coupling, r²SCAN's mean masses were 8% off for the electrons of 12 semiconductors and 13% off for the holes of nine, which were mostly too light."}, "notes": ["The layers lie in the bc plane.", "A carrier's mass is the harmonic mean over directions.", "The distance to the next band is the least at one k-point, among the states within 0.1 eV of the edge.", "Coordinates of k are in the reciprocal axes of the conventional cell.", "The remaining notes are on the crystal's structure and ground state.", "The gap of a halide in r²SCAN+rVV10 is typically 25 to 35% too narrow, by our tests."], "structure": {"cell": {"a": 14.442, "b": 4.105, "c": 7.143, "beta": 119.76}, "sites": [["Ca", "2a", 0, 0, 0], ["Ge", "2d", 0, 0.5, 0.5], ["Br", "4i", 0.1259, 0, 0.4657], ["Br", "4i", 0.3742, 0, 0.0482]], "relaxed_in": "r²SCAN+rVV10", "starting_structure": "a calculated one from the Open Quantum Materials Database"}, "values": {"electron_mass_mₑ": 0.53, "electron_masses_by_direction_mₑ": {"along b": 0.26, "at 4° from [10−1]": 0.81, "at 23° from the normal to the ab plane": 1.9}, "electron_mass_within_layers_mₑ": 0.41, "electron_density_of_states_mass_mₑ": 0.69, "effective_density_of_conduction_states_at_300_K_per_cm3": 1.4e+19, "conduction_bottom_at": "zone-boundary point k = (1, 0, 0)", "distance_to_the_next_conduction_band_eV": 1.0, "hole_mass_mₑ": 1.2, "hole_masses_by_direction_mₑ": {"at 9° from [10−1]": 0.86, "along b": 1.0, "at 28° from the normal to the ab plane": 2.8}, "hole_mass_within_layers_mₑ": 1.0, "hole_density_of_states_mass_mₑ": 2.3, "effective_density_of_valence_states_at_300_K_per_cm3": 8.6e+19, "valence_top_at": "near k = (0, 0.31, 0)", "distance_to_the_next_valence_band_eV": 1.07}, "ground_state": {"method": "r²SCAN+rVV10", "program": "dft", "energy_above_hull_meV_per_atom": 10, "magnetic_order": "none"}, "run_times": {"this_property": ["r²SCAN+rVV10 single point with band energies, 2 runs (6 atoms, 48 k-points): 8 s (bands at 1 k-point) and 18 s (bands at 85 k-points) on 4 vCPUs (Intel Xeon).", "r²SCAN+rVV10 single point with band energies, 4 runs (6 atoms, 48 k-points): from 5 s (bands at 300 k-points) to 7 s (bands at 257 k-points) on 16 vCPUs (AMD EPYC), summing to 23 s.", "BoltzTraP2, band interpolation and Boltzmann transport (6 atoms, 2 bands, 602 irreducible k-points): 6 s on 4 vCPUs (AMD EPYC).", "Together these used 8.3 vCPU-minutes."]}}